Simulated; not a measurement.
{"step": "Si2H6* → 2 SiH3*", "face": "NbSi₂(10-12)", "about": "Part of a network of reactions for the thermal atomic layer deposition of NbSi2 on itself. The slab was cut from the crystal at rev-vdW-DF2's lattice (a = 4.810, c = 6.607 Å), and is 7.6 Å thick, with its lowest 52% of atoms held and Si outermost. In rev-vdW-DF2 it had the lowest surface energy, by only 1 to 3%, of 24 endings of 6 low-index faces that aren't polar, each in its smallest cell, at chemical potentials midway between those of the film's equilibria with its two neighbouring solids. In rev-vdW-DF2's tests of this slab with Cl, CO and an adatom, a finer k-mesh than the energies' moved an energy of adsorption by up to 0.006 eV (0.5%), a wider cell (where the site was the same) by 0.01 eV (1.0%), and more held layers by 0.03 eV (2.5%), where the percentages are of those energies' mean size.", "method": "Plane-wave PAW DFT in our DFT code. rev-vdW-DF2 made the structures and vibrations, from starts that learned potentials proposed, and r²SCAN+rVV10, optB88-vdW and RPBE are single points on those structures. optB88-vdW is close kin to rev-vdW-DF2, so their agreement shows little, and RPBE has no dispersion, so it binds large fragments too weakly. A star marks what is adsorbed. Each fragment is alone in its cell on a clean face, where a film that grows is crowded and rough. Energies are electronic, with no zero-point energy unless they say so. The slab is Nb27Si60, with its lowest 45 atoms held, in a cell of 1.53 nm² by 25 Å, with a dipole correction. Its k-mesh is 2×2 shifted for structures and 3×3 shifted for energies, which are extrapolated from a Gaussian smearing of 0.2 eV. Each energy had a search for lower electronic states. rev-vdW-DF2's also tested for a magnet, and the other methods have spin only where it found one. Wavenumbers are with the slab held still, so by the reduced mass the stretch of a bond to one of its atoms is too low, by up to about half where that atom is much the lighter. Reactants and products are each at their lowest found, and apart, from runs that aren't among those timed here. For a metal complex that any cycle doses, a whole silane, H2, O2, O3 and N2O, that is only among the forms in which it lands from the gas. Free molecules and solids were relaxed in rev-vdW-DF2 too, in cells and meshes of their own, and each method has one cutoff for them and the slab. Atoms count as bonded within 1.22 times the sum of their covalent radii plus 0.1 Å, and hollows of different stacking aren't told apart.", "search": "The learned potential PET-MAD began 18 scans and 40 guesses with the bonds half made, and refined the lowest, which it also tried at 24 other places. Another learned potential climbed from 32 copies of the lowest tops. DFT tried 1 of the lowest paths, and a lower one may exist. Moves between sites and conformers are taken to be faster than the step. One calculator jumped between all these structures, which is the likely cause of any warning on its trajectory's energy.", "known_errors": ["Against 15 barriers of small molecules on Ru, Rh, Ir and NiAl, derived from measurements (three are those of functionals that match molecular beams, one of them RPBE), the mean absolute error was 0.41 eV (46% of the mean size) in rev-vdW-DF2, 0.50 (55%) in r²SCAN+rVV10, 0.35 (39%) in optB88-vdW and 0.16 (18%) in RPBE. On average rev-vdW-DF2 put the 7 from the gas 0.56 eV (77%) too low, the 5 splittings on the surface 0.29 eV (31%) too low and the 3 recombinations 0.28 eV (22%) too high. In rev-vdW-DF2, 29 differences between them of over 0.2 eV (0.87 on average) were 58% off, and 86% had the right sign. So rev-vdW-DF2 missed our pass mark (0.2 eV and 25%, with differences under 50% off and 85% right in sign). RPBE met it. Trends between faces are barely tested. No measured case had a halogen, a precursor or a large ligand, or was on Mo or a silicide.", "A random 162 steps were searched again on PET-MAD alone, about three times as hard and from another seed. In rev-vdW-DF2 its top was over 0.1 eV lower (about 14% of a typical barrier) in 24, and that much higher in 11. Only 10 of the lower ones were converged saddles that lead to the products, and those were at most 0.5 eV lower.", "As a test of the program alone, VASP made r²SCAN+rVV10 single points on the same structures for 1099 steps of smaller fragments without spin. Its barriers differed from our DFT code's by a mean 0.004 eV (0.6% of their mean size), and by at most 0.03."], "outcome": "The top is a saddle that was converged on DFT's forces, with a negative curvature along its mode. DFT relaxations from its two sides gave the structures before and after it. Those could stop at 0.05 eV/Å, so either may be a shelf and no true minimum. The saddle's mode hardly changes the reacting Si–Si distance, so it's mainly another motion, such as a turn, a slide or an approach to the slab.", "top_above_the_reactants_eV": {"rev-vdW-DF2": 0.22, "r²SCAN+rVV10": 0.22, "optB88-vdW": 0.29, "RPBE": 0.33, "range": "0.11 eV, 42% of their mean size (0.07 eV without RPBE)"}, "top_above_the_free_molecule_eV": {"rev-vdW-DF2": -0.75, "r²SCAN+rVV10": -0.77, "optB88-vdW": -0.53, "RPBE": 0.19, "range": "0.96 eV, 171% of their mean size (0.24 eV without RPBE)", "signs": "differ, but only by RPBE's"}, "reaction_energy_eV": {"rev-vdW-DF2": -0.96, "r²SCAN+rVV10": -1.08, "optB88-vdW": -1.01, "RPBE": -0.79, "range": "0.29 eV, 30% of their mean size (0.12 eV without RPBE)", "signs": "agree"}, "rates": {"about": "By transition-state theory, at kT/h over the highest in free energy of the top and the two sides, with no tunnelling, diffusion or count of equivalent paths. Where two fragments meet, a constant is per site, and is to be multiplied by both coverages. The adsorbate's atoms vibrate harmonically on a rigid slab, with imaginary modes and those under 50 cm⁻¹ raised to that, which understates the entropy of what is loosely bound.", "°C": [200, 300, 400], "forward": {"rev-vdW-DF2_zero_point_change_to_the_top_eV": -0.03, "rev-vdW-DF2_prefactor_over_the_top_at_300_°C_per_s": "1.6e+12", "log10_rate_constant_per_s": {"rev-vdW-DF2": [10.1, 10.5, 10.8], "r²SCAN+rVV10": [10.1, 10.5, 10.8], "optB88-vdW": [9.4, 9.9, 10.3], "RPBE": [9.0, 9.6, 10.0], "range": [1.1, 0.9, 0.8], "range_without_RPBE": [0.7, 0.6, 0.5]}}, "backward": {"rev-vdW-DF2_zero_point_change_to_the_top_eV": -0.08, "rev-vdW-DF2_prefactor_over_the_top_at_300_°C_per_s": "9.1e+12", "log10_rate_constant_per_s": {"rev-vdW-DF2": [1.2, 3.3, 4.8], "r²SCAN+rVV10": [-0.1, 2.2, 3.8], "optB88-vdW": [-0.1, 2.2, 3.8], "RPBE": [1.9, 3.8, 5.2], "range": [2.0, 1.6, 1.4], "range_without_RPBE": [1.3, 1.1, 1.0]}}, "from_the_gas": {"about": "Of an ideal gas that is trapped at every collision, and then either leaves or takes this step, on 15 sites a nm².", "collisions_per_site_and_s_at_10_Pa": [10000.0, 9300.0, 8600.0], "log10_chance_per_collision": {"rev-vdW-DF2": [0.0, 0.0, 0.0], "r²SCAN+rVV10": [0.0, 0.0, 0.0], "optB88-vdW": [0.0, -0.1, -0.4], "RPBE": [-6.3, -5.9, -5.6], "range": [6.3, 5.9, 5.6], "range_without_RPBE": [0.0, 0.1, 0.4]}}}, "in_rev-vdW-DF2": {"apart": {"Si2H6*": "Si to 2 Nb and 1 Si; H to 1 Nb (×2)", "SiH3*": "Si to 1 Nb and 1 Si; H to 1 Nb"}, "along_the_path": {"before": {"eV_against_the_top_on_the_structures_mesh": -0.21, "parting_Si1–Si5_Å": 2.38, "bonded": "Si to 2 Nb and 1 Si; H to 1 Nb (×2)"}, "top": {"eV_against_the_top_on_the_structures_mesh": 0.0, "parting_Si1–Si5_Å": 2.45, "bonded": "Si to 2 Nb and 1 Si; H to 1 Nb (×2)"}, "after": {"eV_against_the_top_on_the_structures_mesh": -0.88, "parting_Si1–Si5_Å": 3.37, "bonded": "Si to 1 Nb and 1 Si; H to 1 Nb (×3); Si to 2 Nb and 2 Si"}}, "at_the_top": {"bonds_to_the_slab_Å": {"Si5–Nb(s)": [2.66, 2.71], "Si5–Si(s)": [2.89], "H7–Nb(s)": [1.91], "H8–Nb(s)": [1.88]}, "own_bonds_Å": {"Si1–H2": 1.5, "Si1–H3": 1.51, "Si1–H4": 1.51, "Si1–Si5": 2.45, "Si5–H6": 1.51, "Si5–H7": 1.7, "Si5–H8": 1.76}, "bader_charge_e": -0.52, "bader_charges_e": {"Si1": 1.84, "H2": -0.63, "H3": -0.62, "H4": -0.66, "Si5": 1.19, "H6": -0.6, "H7": -0.55, "H8": -0.48}, "work_function_eV": {"clean": 4.98, "with_it": 4.85}, "d_band_centre_of_the_bonded_atoms_when_clean_eV": 0.62, "largest_move_of_a_slab_atom_Å": 0.19, "wavenumbers_cm-1": "88i 85 133 148 204 226 340 416 425 446 469 623 635 829 865 869 895 1139 1418 1493 2015 2042 2068 2104", "structure_Å": "Si1 0.00 0.00 2.17; H2 -0.66 1.21 2.77; H3 0.63 -0.80 3.29; H4 -1.10 -0.88 1.64; Si5 2.06 0.87 1.15; H6 2.59 1.38 2.47; H7 3.26 -0.33 1.22; H8 1.76 2.55 0.73; Nb(s) 2.09 2.28 -1.10; Nb(s) 3.45 -0.58 -0.66; Si(s) 4.52 1.84 0.01"}}, "doubts": ["Some of these results are doubtful; see the notes after them."], "notes_on_the_results": {"doubts": ["On PET-MAD the molecule broke as it landed in 15 of 40 tries, so it probably also has a faster way to split than this one."]}, "run_times": ["a search for a fragment's poses with the learned potential PET-MAD (95 atoms): 325 s on 16 vCPUs (AMD EPYC).", "a search for a step's saddles with the learned potential PET-MAD (95 atoms): 657 s on 16 vCPUs (AMD EPYC).", "rev-vdW-DF2 search for a saddle and its ends in our DFT code, with the learned potential PET-MAD choosing the steps (95 atoms): 486 s on 16 vCPUs (AMD EPYC).", "rev-vdW-DF2 relaxation of a slab in our DFT code (87 atoms): 33 s on 16 vCPUs (AMD EPYC).", "rev-vdW-DF2 single point on a slab in our DFT code, with a search for lower electronic states, 3 runs (87 to 95 atoms): 16 to 241 s each on 16 vCPUs (AMD EPYC).", "r²SCAN+rVV10 single point on a slab in our DFT code, with a search for lower electronic states, 2 runs (87 to 95 atoms): 89 to 107 s each on 16 vCPUs (AMD EPYC).", "optB88-vdW single point on a slab in our DFT code, with a search for lower electronic states, 2 runs (87 to 95 atoms): 48 to 53 s each on 16 vCPUs (AMD EPYC).", "RPBE single point on a slab in our DFT code, with a search for lower electronic states, 2 runs (87 to 95 atoms): 24 to 39 s each on 16 vCPUs (AMD EPYC).", "searches for saddles and their ends with a learned potential, and not DFT (95 atoms): 27 s on one shared H100.", "rev-vdW-DF2 force constants of an adsorbate by finite differences in our DFT code, 2 runs (95 atoms): 242 to 313 s each on 16 vCPUs (AMD EPYC)."]}